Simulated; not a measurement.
{"series": "Layers of Me-amd* (Me-amd is N,N'-dimethylacetamidinate, C4H9N2), on the faces of conductors", "what_changes": "the face", "about": "These values are gathered from the members' own records, and the series may have further members that aren't given here. A pair of members is compared in the methods that have both. The methods disagree on it if two put it in opposite orders, each by more than any stated margin, and it's otherwise too close to tell if one is within that margin. Signs are counted likewise. A percentage is null where the mean size is within the margin. Agreement between methods doesn't show that they're right.", "quantities": [{"quantity": "the rise in the mean energy of a copy from a lone one to 1.5 a nm², with the layer's energy taken as linear between the calculated counts, in eV", "methods_and_checks": ["Plane-wave PAW DFT. rev-vdW-DF2 made the structures and vibrations, from starts that learned potentials proposed, and r²SCAN+rVV10, optB88-vdW and RPBE are single points on those structures. optB88-vdW is close kin to rev-vdW-DF2, so their agreement shows little. RPBE has no dispersion, so it binds large fragments too weakly, to the slab and to each other. A star marks what is adsorbed. Energies are electronic, with no zero-point energy unless they say so. PET-MAD ran with D3 dispersion. Each layer is the lowest that was found with every copy whole and touching the slab, and with no atom of the slab over about 1.8 Å from its site. It has to repeat with the cell, so an order that doesn't fit is missed. Copies may not come within bonding distance, of about 1.25 single bonds, except by metal, Si or B atoms, or as bare P. Nothing here tests a layer against breaking up, or against a compound of the film. Against the 7 densest layers seen in vacuum on Ru and Rh, the mean absolute error was 0.10 of a layer (17% of the mean size) in rev-vdW-DF2, 0.14 (23%) in r²SCAN+rVV10, 0.10 (17%) in optB88-vdW and 0.08 (14%) in RPBE. Ours end where one more molecule binds by under 30 kT, partly at assumed temperatures, and Cl's and Br's were 56% and 31% too dense in rev-vdW-DF2, though slow sticking may limit the measured ones. Against 2 measured falls of binding with coverage on Ru, the mean absolute error was 0.18 eV (41% of the mean size) in rev-vdW-DF2, 0.15 (34%) in r²SCAN+rVV10, 0.18 (40%) in optB88-vdW and 0.07 (16%) in RPBE. So rev-vdW-DF2 met our pass mark (20% in the layers, and 0.2 eV and 50% in the falls). No measured case was of a large ligand, or on Mo or a compound."], "members": [{"member": "Al₃Sc(111)", "rev-vdW-DF2": -0.02, "r²SCAN+rVV10": -0.02, "optB88-vdW": -0.03, "RPBE": -0.01}, {"member": "Co(0001)", "note": "Its own record lists doubts.", "rev-vdW-DF2": 0.08, "r²SCAN+rVV10": 0.09, "optB88-vdW": 0.06, "RPBE": 0.16}, {"member": "CoAl(110)", "note": "Its own record lists doubts.", "rev-vdW-DF2": 0.03, "r²SCAN+rVV10": 0.05, "optB88-vdW": 0.0, "RPBE": 0.12}, {"member": "CoSi(100)", "note": "Its own record lists doubts.", "rev-vdW-DF2": 0.03, "r²SCAN+rVV10": 0.04, "optB88-vdW": 0.01, "RPBE": 0.14}, {"member": "CoSi₂(110)", "rev-vdW-DF2": 0.09, "r²SCAN+rVV10": 0.08, "optB88-vdW": 0.09, "RPBE": 0.15}, {"member": "CoSi₂(111)", "note": "Its own record lists doubts.", "rev-vdW-DF2": 0.16, "r²SCAN+rVV10": 0.17, "optB88-vdW": 0.15, "RPBE": 0.33}, {"member": "CsCl-type RuSi(110)", "rev-vdW-DF2": 0.05, "r²SCAN+rVV10": 0.02, "optB88-vdW": 0.12, "RPBE": 0.25}, {"member": "Cu(111)", "rev-vdW-DF2": 0.01, "r²SCAN+rVV10": 0.01, "optB88-vdW": -0.01, "RPBE": 0.15}, {"member": "IrSi(011)", "rev-vdW-DF2": 0.11, "r²SCAN+rVV10": 0.16, "optB88-vdW": 0.08, "RPBE": 0.15}, {"member": "MnP-type RhSi(011)", "rev-vdW-DF2": 0.1, "r²SCAN+rVV10": 0.13, "optB88-vdW": 0.08, "RPBE": 0.2}, {"member": "Ni(111)", "note": "Its own record lists doubts.", "rev-vdW-DF2": 0.08, "r²SCAN+rVV10": 0.05, "optB88-vdW": 0.05, "RPBE": 0.15}, {"member": "NiAl(100)", "rev-vdW-DF2": 0.07, "r²SCAN+rVV10": 0.07, "optB88-vdW": 0.06, "RPBE": 0.17}, {"member": "NiAl(110)", "note": "Its own record lists doubts.", "rev-vdW-DF2": 0.03, "r²SCAN+rVV10": 0.04, "optB88-vdW": 0.0, "RPBE": 0.15}, {"member": "NiSi(010)", "rev-vdW-DF2": 0.2, "r²SCAN+rVV10": 0.2, "optB88-vdW": 0.18, "RPBE": 0.34}, {"member": "NiSi(111)", "note": "Its own record lists doubts.", "rev-vdW-DF2": 0.09, "r²SCAN+rVV10": 0.1, "optB88-vdW": 0.07, "RPBE": 0.22}, {"member": "NiSi₂(111)", "rev-vdW-DF2": 0.1, "r²SCAN+rVV10": 0.12, "optB88-vdW": 0.08, "RPBE": 0.18}, {"member": "Ni₂Al₃(10-11)", "rev-vdW-DF2": 0.04, "r²SCAN+rVV10": 0.06, "optB88-vdW": 0.02, "RPBE": 0.07}, {"member": "Rh(111)", "rev-vdW-DF2": 0.07, "r²SCAN+rVV10": 0.07, "optB88-vdW": 0.04, "RPBE": 0.14}, {"member": "RhAl(110)", "rev-vdW-DF2": 0.04, "r²SCAN+rVV10": 0.03, "optB88-vdW": 0.02, "RPBE": 0.27}, {"member": "Ru(0001)", "rev-vdW-DF2": 0.15, "r²SCAN+rVV10": 0.16, "optB88-vdW": 0.12, "RPBE": 0.16}, {"member": "Ru(10-11)", "rev-vdW-DF2": 0.14, "r²SCAN+rVV10": 0.15, "optB88-vdW": 0.13, "RPBE": 0.23}, {"member": "Ru(10-15)", "rev-vdW-DF2": 0.28, "r²SCAN+rVV10": 0.32, "optB88-vdW": 0.24, "RPBE": 0.33}, {"member": "RuAl(100)", "rev-vdW-DF2": -0.03, "r²SCAN+rVV10": -0.03, "optB88-vdW": -0.05, "RPBE": 0.12}, {"member": "RuAl(110)", "rev-vdW-DF2": -0.1, "r²SCAN+rVV10": -0.1, "optB88-vdW": -0.13, "RPBE": 0.02}, {"member": "ScSi(010)", "note": "Its own record lists doubts.", "rev-vdW-DF2": -0.05, "r²SCAN+rVV10": -0.04, "optB88-vdW": -0.09, "RPBE": 0.06}, {"member": "δ-Ni₂Si(100)", "note": "Its own record lists doubts.", "rev-vdW-DF2": -0.01, "r²SCAN+rVV10": -0.01, "optB88-vdW": -0.03, "RPBE": 0.13}, {"member": "η₂-CuAl(001)", "note": "Its own record lists doubts.", "rev-vdW-DF2": 0.05, "r²SCAN+rVV10": 0.07, "optB88-vdW": 0.03, "RPBE": 0.2}, {"member": "θ-CuAl₂(001)", "note": "Its own record lists doubts.", "rev-vdW-DF2": 0.04, "r²SCAN+rVV10": 0.05, "optB88-vdW": 0.01, "RPBE": 0.19}, {"member": "θ-CuAl₂(101)", "note": "It includes a rebuilding of the face, and so isn't only the copies' effect on each other.", "rev-vdW-DF2": 0.04, "r²SCAN+rVV10": 0.07, "optB88-vdW": 0.02, "RPBE": 0.13}], "agreement": {"margin": 0.03, "all methods but RPBE": {"on_each_member's_sign": {"agree": 16, "disagree": 0, "too_close_to_tell": 13}, "on_each_pair's_order": {"agree": 257, "disagree": 10, "too_close_to_tell": 139}}, "all methods": {"on_each_member's_sign": {"agree": 14, "disagree": 2, "too_close_to_tell": 13}, "on_each_pair's_order": {"agree": 187, "disagree": 38, "too_close_to_tell": 181}}, "r²SCAN+rVV10 against rev-vdW-DF2": {"on_each_member's_sign": {"agree": 20, "disagree": 0, "too_close_to_tell": 9}, "on_each_pair's_order": {"agree": 271, "disagree": 0, "too_close_to_tell": 135}, "mean_difference": 0.00828, "mean_absolute_difference_as_percent_of_the_mean_size": 17.5, "mean_absolute_difference_in_changes_between_members_as_percent_of_their_mean_size": 22.2}, "optB88-vdW against rev-vdW-DF2": {"on_each_member's_sign": {"agree": 17, "disagree": 0, "too_close_to_tell": 12}, "on_each_pair's_order": {"agree": 283, "disagree": 4, "too_close_to_tell": 119}, "mean_difference": -0.019, "mean_absolute_difference_as_percent_of_the_mean_size": 30.1, "mean_absolute_difference_in_changes_between_members_as_percent_of_their_mean_size": 18.4}, "RPBE against rev-vdW-DF2": {"on_each_member's_sign": {"agree": 20, "disagree": 1, "too_close_to_tell": 8}, "on_each_pair's_order": {"agree": 200, "disagree": 24, "too_close_to_tell": 182}, "mean_difference": 0.104, "mean_absolute_difference_as_percent_of_the_mean_size": 132.3, "mean_absolute_difference_in_changes_between_members_as_percent_of_their_mean_size": 71.0}}}]}